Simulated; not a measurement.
{"formula": "C14H18N4O4", "space_group": "P2_1/c", "property": "effective masses", "method": {"name": "r²SCAN+rVV10 without spin–orbit coupling or phonons, as the bare bands' conductivity masses, averaged over each edge's carriers at 300 K", "program": "The DFT code and BoltzTraP2 26.3.1"}, "notes": ["A carrier's mass is the harmonic mean over directions.", "The distance to the next band is the least at one k-point, among the states within 0.1 eV of the edge.", "Values are capped at 50 mₑ. A heavier mass is only rough, and the interpolation's noise can make it far too light.", "Coordinates of k are in the reciprocal axes of the conventional cell.", "The remaining notes are on the crystal's structure and ground state.", "In a crystal of molecules, the gap in r²SCAN+rVV10 was typically 35 to 45% narrower than by G₀W₀ in our tests."], "caution": "Some of these results are doubtful; see the notes after them.", "structure": {"cell": {"a": 6.249, "b": 16.688, "c": 6.55, "beta": 101.67}, "sites": [["C", "4e", 0.0234, 0.1377, 0.2372], ["C", "4e", 0.0986, 0.2221, 0.7359], ["C", "4e", 0.125, 0.7083, 0.8198], ["C", "4e", 0.1743, 0.1997, 0.265], ["C", "4e", 0.2213, 0.6254, 0.8506], ["C", "4e", 0.2626, 0.725, 0.3459], ["C", "4e", 0.3907, 0.0205, 0.9648], ["H", "4e", 0.0769, 0.0758, 0.2626], ["H", "4e", 0.1646, 0.0377, 0.6915], ["H", "4e", 0.2125, 0.1724, 0.7553], ["H", "4e", 0.2661, 0.507, 0.5374], ["H", "4e", 0.3134, 0.5463, 0.1966], ["H", "4e", 0.3464, 0.1861, 0.3162], ["H", "4e", 0.4043, 0.084, 1.005], ["H", "4e", 0.4377, 0.7344, 0.3909], ["H", "4e", 0.4294, 0.0453, 0.6619], ["O", "4e", 0.0952, 0.5659, 0.8207], ["O", "4e", 0.4263, 0.6209, 0.9067], ["N", "4e", 0.1928, 0.6496, 0.3178], ["N", "4e", 0.3214, 0.0134, 0.7362]], "relaxed_in": "r²SCAN+rVV10", "starting_structure": "a measured one from the Crystallography Open Database"}, "values": {"electron_mass_mₑ": 9.6, "electron_masses_by_direction_mₑ": {"along b": 5.3, "at 2° from c": 9.6, "at 2° from the normal to the bc plane": 47}, "electron_density_of_states_mass_mₑ": 11, "effective_density_of_conduction_states_at_300_K_per_cm3": 9e+20, "conduction_bottom_at": "near k = (0.5, 0, −0.17)", "distance_to_the_next_conduction_band_eV": 0.0, "hole_mass_mₑ": 9.1, "hole_masses_by_direction_mₑ": {"along b": 4.3, "at 2° from a": 12, "at 2° from the normal to the ab plane": "over 50"}, "hole_density_of_states_mass_mₑ": 13, "effective_density_of_valence_states_at_300_K_per_cm3": 1.2e+21, "valence_top_at": "near k = (0.38, 0, 0.38)", "distance_to_the_next_valence_band_eV": 0.0}, "ground_state": {"method": "r²SCAN+rVV10", "program": "dft", "energy_above_hull_meV_per_atom": 159, "magnetic_order": "none"}, "notes_on_the_results": {"notes": ["Holes, whose edge lies at a point near k = (0.38, 0, 0.38): 4.35 mₑ along b, 12.2 at 2° from a and 62 at 2° from the normal to the ab plane, with a harmonic mean of 9.14. Their density-of-states mass, with all bands and valleys, is 12.9 mₑ. At the edge's own wavevector, the next band lies 0.03 eV lower. Among the states within 0.1 eV of the edge, that vertical distance falls to zero.", "HSE06 puts the conduction bottom at zone-boundary point k = (0.5, 0, 0), so the electrons' masses may differ from these.", "HSE06 puts the valence top at zone-boundary point k = (0.5, 0, 0), so the holes' masses may differ from these.", "The remaining notes are on the crystal's structure and ground state.", "Its volume ends 5% smaller than in the measured structure from which it began. The calculation leaves out thermal and zero-point expansion."], "on_the_method": {"known_error": "We have no test on crystals of molecules or on bands as narrow as its electrons' and holes', whose masses depend strongly on the functional, and whose real carriers often hop as small polarons."}}, "run_times": {"this_property": ["r²SCAN+rVV10 single point with band energies, 7 runs (80 atoms, 16 k-points): from 5 s (bands at 2 k-points) to 2.3 min (bands at 320 k-points) on 16 vCPUs, summing to 6.4 min.", "BoltzTraP2, band interpolation and Boltzmann transport (80 atoms, 14 bands, 535 irreducible k-points): 12 s on 4 vCPUs (AMD EPYC).", "Together these used 1.7 vCPU-hours."]}}